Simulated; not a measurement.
{"material": "amorphous B₅₂H₂₇N₁₅C₆ at 1.741 g/cm³", "family": "covalent amorphous films", "design": {"base": "B", "second": "H", "second_percent": 27, "third": "N", "third_percent": 15, "fourth": "C", "fourth_percent": 6, "packing": 70}, "nominal_atomic_percent": {"B": 52.0, "C": 6.0, "H": 27.0, "N": 15.0}, "method": "One cell of this glass, which learned potentials quenched from the melt and DFT then relaxed. One cell's values scatter about the glass's. Springs hindered gas molecules from forming while it was hot, and where there is Si they also hinder any O from bonding to C or H. The density is an input. So fast a quench leaves far more dangling bonds than a real film has, and the composition may really crystallise or unmix. VASP then calculated the cells in r²SCAN+rVV10 at one k-point, without spin. A cell counts as relaxed if no force is over 0.15 eV/Å. A learned potential proposes how the ions follow a strain or a field, and directions in which it slides are pinned. That can leave one cell's modulus a fifth too high. The moduli are Voigt's averages, an upper bound. Neighbours are counted within 0.4 Å of the sum of their covalent radii but not across four-membered rings, and their means are over the atoms other than hydrogen. The mean bond length averages each kind of bond's median, and leaves out bonds to hydrogen. The formation energy is from the elements' crystals and molecules, whose runs had their own cutoff and k-meshes, with no correction. The electrons' responses are plain r²SCAN's. The spectrum is of independent electrons on a finer mesh, with the empty bands raised by HSE06's shift. The index is at 633 nm, from ε∞ in a finite field, with that spectrum's dispersion. A defect's absorption can pull a cell's index below √ε∞.", "check_against_measurements": {"summary": "Against measurements on deposited films, at their measured densities, this method's mean error, and its root-mean-square error in a change, were: Young's modulus 15% high and 31% (9 cases, and 4 with no value); index 31% high and 76% (10 cases, and 7 with no value); dielectric constant κ 4% low and 23% (13 cases, and 1 with no value). Over amorphous materials of all sorts, they were 1% high and 2% for 50 bond lengths, and 1% high and 13% for 53 coordination numbers. The index did no better than predicting no change. No formation energy or thermal conductivity was compared.", "properties": {"Young's modulus": {"bar": "missed, with an error in a change of 31%, against a bar of 22% and 143% for predicting no change", "least_change_taken_as_resolved": "37%"}, "dielectric constant κ": {"bar": "missed, with an error in a change of 23%, against a bar of 15% and 40% for predicting no change", "least_change_taken_as_resolved": "27%"}, "mean bond length": {"bar": "missed, with an error in a change of 2.7% among films, against a bar of 2% and 22% for predicting no change", "least_change_taken_as_resolved": "4%"}, "mean coordination number": {"bar": "missed, with an error in a change of 13% (15% among films), against a bar of 10% and 69% for predicting no change", "least_change_taken_as_resolved": "17%"}}, "failed": {"refractive index": "an error in a change of 76%, against a bar of 3.5% and 18% for predicting no change"}}, "atoms_in_the_cell": {"B": 64, "C": 7, "H": 33, "N": 19}, "density_g_per_cm3": 1.741, "youngs_modulus_gpa": 124.679, "mean_coordination": 4.433, "mean_bond_length_angstrom": 1.659, "formation_energy_ev_per_atom": -0.291, "pressure_gpa": 1.421, "bulk_modulus_gpa": 80.955, "shear_modulus_gpa": 50.14, "failures": [], "structure_from_the_learned_potential": {"cubic_cell_side_angstrom": 10.085, "positions_angstrom": {"B": [[3.284, 7.379, 9.13], [5.417, 7.035, 5.66], [6.431, 1.647, 1.358], [3.098, 9.77, 0.735], [7.582, 7.84, 9.311], [0.325, 9.315, 3.566], [2.608, 7.557, 3.48], [3.524, 8.42, 2.174], [7.77, 5.872, 4.931], [5.728, 2.133, 2.926], [8.352, 6.2, 2.503], [0.663, 2.562, 7.318], [2.502, 1.452, 8.612], [5.811, 5.611, 9.793], [1.133, 8.189, 7.968], [3.831, 9.21, 5.804], [4.534, 9.702, 2.082], [4.762, 0.1, 9.799], [6.519, 0.203, 7.52], [9.244, 4.302, 0.986], [2.688, 6.966, 1.817], [5.965, 8.16, 8.522], [0.438, 2.448, 2.284], [7.457, 7.551, 7.587], [0.295, 9.572, 1.819], [3.989, 2.473, 2.683], [10.07, 7.949, 2.562], [1.364, 9.202, 0.365], [0.947, 7.792, 4.029], [3.591, 2.45, 0.998], [4.113, 4.75, 5.935], [8.34, 6.433, 8.573], [7.231, 8.191, 6.043], [4.122, 10.007, 7.291], [4.431, 3.657, 8.236], [1.07, 7.545, 1.108], [7.307, 5.815, 7.318], [2.706, 8.082, 0.51], [0.697, 2.62, 9.882], [9.147, 4.179, 3.688], [6.857, 2.527, 8.545], [1.983, 9.225, 3.993], [5.04, 1.864, 0.061], [6.051, 0.422, 2.581], [3.456, 1.155, 9.945], [3.17, 0.927, 2.109], [7.155, 5.032, 8.801], [1.554, 0.603, 1.309], [0.455, 2.367, 4.799], [5.932, 10.033, 0.958], [5.172, 2.833, 1.473], [1.232, 6.739, 2.697], [9.061, 3.679, 8.671], [4.508, 0.917, 3.304], [3.704, 7.011, 4.6], [4.873, 6.804, 8.87], [5.845, 6.945, 7.298], [6.087, 7.273, 10.068], [1.459, 0.512, 3.039], [7.486, 6.176, 10.051], [5.651, 5.389, 7.966], [2.113, 0.89, 6.211], [6.766, 8.733, 0.34], [9.006, 4.049, 6.146]], "C": [[6.999, 9.734, 6.107], [8.191, 5.413, 1.166], [0.627, 9.187, 9.043], [5.239, 9.674, 8.329], [8.513, 7.714, 2.492], [6.882, 7.166, 4.921], [5.232, 4.858, 0.987]], "H": [[0.967, 5.584, 2.811], [8.598, 2.893, 2.226], [5.063, 1.816, 8.115], [9.351, 10.015, 1.422], [9.544, 9.804, 4.216], [3.43, 3.271, 3.356], [3.211, 4.017, 5.628], [6.392, 0.025, 5.278], [7.994, 0.066, 5.897], [5.924, 3.938, 1.068], [9.511, 6.234, 8.502], [6.682, 7.578, 3.942], [3.169, 5.921, 1.579], [4.172, 4.69, 0.904], [8.164, 8.158, 1.56], [0.457, 6.91, 0.312], [8.23, 1.353, 7.588], [2.893, 3.359, 0.699], [2.609, 6.914, 7.228], [7.413, 4.711, 1.512], [6.879, 9.972, 3.236], [0.512, 0.086, 8.589], [3.37, 3.734, 8.756], [7.533, 1.954, 1.022], [1.827, 9.047, 5.997], [6.323, 2.729, 3.763], [4.631, 0.16, 6.09], [8.119, 8.298, 3.306], [5.404, 5.383, 1.925], [0.534, 8.107, 6.929], [4.268, 0.719, 4.44], [0.562, 7.31, 5.044], [9.665, 8.913, 9.241]], "N": [[4.395, 8.102, 5.264], [0.84, 1.842, 3.501], [2.341, 7.424, 8.061], [9.57, 3.497, 4.877], [1.072, 1.887, 6.063], [8.414, 5.389, 3.714], [2.409, 9.685, 5.412], [9.841, 3.736, 9.897], [9.622, 3.472, 7.352], [7.995, 5.114, 6.142], [5.358, 2.552, 8.78], [7.627, 3.643, 8.84], [2.959, 0.842, 7.385], [9.442, 3.508, 2.314], [4.86, 4.405, 7.142], [7.322, 1.292, 8.032], [4.417, 5.906, 5.199], [0.893, 1.928, 1.024], [1.277, 2.214, 8.597]]}}, "structure_relaxed_by_dft": {"cubic_cell_side_angstrom": 10.085, "positions_angstrom": {"B": [[3.275, 7.409, 9.143], [5.452, 7.041, 5.657], [6.394, 1.556, 1.276], [3.08, 9.769, 0.781], [7.654, 7.907, 9.246], [0.284, 9.286, 3.591], [2.58, 7.536, 3.527], [3.48, 8.406, 2.269], [7.779, 5.901, 4.929], [5.744, 2.098, 2.883], [8.35, 6.193, 2.493], [0.649, 2.552, 7.335], [2.476, 1.422, 8.641], [5.802, 5.641, 9.797], [1.136, 8.262, 7.994], [3.842, 9.284, 5.662], [4.496, 9.667, 2.163], [4.84, 0.105, 9.802], [6.575, 0.246, 7.476], [9.213, 4.274, 0.991], [2.733, 6.927, 1.869], [5.946, 8.212, 8.44], [0.428, 2.447, 2.3], [7.493, 7.58, 7.553], [0.266, 9.654, 1.904], [3.98, 2.452, 2.662], [0.014, 7.947, 2.506], [1.306, 9.158, 0.459], [0.92, 7.774, 4.051], [3.58, 2.468, 0.972], [4.074, 4.787, 5.958], [8.348, 6.444, 8.571], [7.321, 8.256, 6.027], [4.139, 0.008, 7.327], [4.369, 3.601, 8.18], [1.143, 7.424, 1.101], [7.318, 5.841, 7.298], [2.718, 8.073, 0.568], [0.68, 2.61, 9.896], [9.129, 4.181, 3.696], [6.845, 2.553, 8.545], [1.966, 9.206, 3.994], [4.985, 1.903, 0.018], [6.042, 0.373, 2.574], [3.456, 1.116, 9.957], [3.186, 0.931, 2.07], [7.133, 5.047, 8.793], [1.529, 0.594, 1.333], [0.452, 2.383, 4.81], [5.878, 9.803, 0.992], [5.187, 2.841, 1.429], [1.23, 6.71, 2.708], [9.056, 3.703, 8.67], [4.509, 0.915, 3.313], [3.688, 7.01, 4.655], [4.863, 6.834, 8.851], [5.842, 6.944, 7.313], [6.089, 7.327, 10.006], [1.426, 0.503, 3.065], [7.495, 6.195, 10.064], [5.629, 5.412, 7.957], [2.096, 0.896, 6.21], [6.983, 8.774, 0.328], [9.01, 4.063, 6.151]], "C": [[7.055, 9.803, 6.063], [8.183, 5.406, 1.159], [0.593, 9.174, 9.121], [5.259, 9.728, 8.289], [8.522, 7.698, 2.429], [6.909, 7.206, 4.93], [5.26, 4.792, 0.976]], "H": [[0.924, 5.561, 2.848], [8.598, 2.854, 2.257], [5.066, 1.825, 8.092], [9.318, 0.044, 1.528], [9.497, 9.764, 4.252], [3.438, 3.266, 3.337], [3.121, 4.106, 5.675], [6.449, 0.095, 5.231], [8.047, 0.171, 5.892], [5.979, 3.884, 0.863], [9.519, 6.22, 8.502], [6.678, 7.614, 3.948], [3.293, 5.902, 1.699], [4.199, 4.624, 0.859], [8.229, 8.127, 1.458], [0.585, 6.743, 0.294], [8.267, 1.401, 7.627], [2.888, 3.386, 0.674], [2.574, 6.963, 7.216], [7.409, 4.734, 1.574], [6.896, 9.96, 3.231], [0.354, 0.079, 8.719], [3.268, 3.58, 8.617], [7.506, 1.835, 0.935], [1.866, 9.027, 6.027], [6.376, 2.67, 3.723], [4.601, 0.134, 6.084], [8.099, 8.326, 3.197], [5.457, 5.245, 1.949], [0.558, 8.262, 6.931], [4.304, 0.791, 4.484], [0.521, 7.282, 5.062], [9.658, 8.787, 9.302]], "N": [[4.412, 8.124, 5.327], [0.836, 1.852, 3.524], [2.327, 7.476, 8.059], [9.565, 3.51, 4.885], [1.06, 1.885, 6.075], [8.395, 5.394, 3.708], [2.401, 9.688, 5.421], [9.816, 3.719, 9.901], [9.618, 3.477, 7.359], [8.001, 5.131, 6.143], [5.337, 2.576, 8.747], [7.613, 3.671, 8.834], [2.956, 0.847, 7.384], [9.418, 3.496, 2.324], [4.816, 4.429, 7.155], [7.339, 1.324, 8.031], [4.433, 5.921, 5.208], [0.891, 1.936, 1.046], [1.244, 2.172, 8.612]]}}, "run_times": ["melt and quenches on learned NEPs in LAMMPS, and an anneal on PET-MAD-S 1.6, 6 runs (121 to 124 atoms): 5,543 to 7,809 s each on 4 vCPUs (AMD EPYC).", "r²SCAN+rVV10 relaxation in VASP, 5 runs (121 to 124 atoms): 661 to 3,288 s each on 16 vCPUs (AMD EPYC, Intel Xeon).", "r²SCAN response to a field in VASP, 3 runs (121 to 124 atoms): 1,324 to 2,526 s each on 16 vCPUs (AMD EPYC).", "r²SCAN+rVV10 force constants in VASP, 2 runs (121 to 124 atoms): 498 to 904 s each on 16 vCPUs (AMD EPYC, Intel Xeon).", "r²SCAN+rVV10 elastic constants in VASP, 4 runs (121 to 124 atoms): 1,012 to 2,033 s each on 16 vCPUs (AMD EPYC).", "HSE06 levels in VASP, 3 runs (121 to 124 atoms): 68 to 90 s each on 16 vCPUs (AMD EPYC, Intel Xeon).", "r²SCAN optical spectrum in VASP, 3 runs (121 to 124 atoms): 273 to 725 s each on 16 vCPUs (Intel Xeon).", "r²SCAN+rVV10 force constants in VASP, with no result: 485 s on 16 vCPUs (AMD EPYC).", "r²SCAN+rVV10 elastic constants in VASP, with no result: 399 s on 16 vCPUs (AMD EPYC)."]}